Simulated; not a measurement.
{"formula": "HoNi4As2", "space_group": "P4_2/mnm", "property": "Bader charges", "method": {"name": "r²SCAN, with Bader's analysis of the density", "program": "our DFT code", "known_error": "In our tests on ten compounds of lanthanides with 4f in the core, our DFT code's charge on the lanthanide was 0.03 to 0.08 e higher than VASP's, and no other element's differed by more."}, "notes": ["A Bader charge is not an oxidation state: in a salt it's usually smaller, and in an alloy it also counts how the atoms share the space.", "Our own script averages the atoms' charges, and gives any maximum of the density on a bond between two like atoms of a non-metal or metalloid to those atoms.", "Electrons between the atoms, as in an electride, count as an atom's unless the density has a maximum there.", "The remaining notes are on the crystal's structure and ground state.", "Ho is calculated as trivalent, with its 4f electrons held in the core, so their moment and levels are left out. Its PAW file is pslibrary's, regenerated with an added f projector that was set by agreement with VASP."], "structure": {"cell": {"a": 7.184, "c": 3.728}, "sites": [["Ho", "2a", 0, 0, 0], ["Ni", "8i", 0.1541, 0.5878, 0], ["As", "4f", 0.2818, 0.2818, 0]], "relaxed_in": "r²SCAN", "starting_structure": "a calculated one from the Materials Project"}, "values": {"mean_charges_e": {"Ho": 1.63, "Ni": -0.05, "As": -0.72}, "mean_basin_volumes_Å3": {"Ho": 14.7, "Ni": 11.8, "As": 17.1}}, "ground_state": {"method": "r²SCAN", "program": "our DFT code", "energy_above_hull_meV_per_atom": 2, "magnetic_order_without_4f_moments": "none"}, "run_times": {"this_property": ["Our DFT code, r²SCAN single point with Bader charges (14 atoms, 448 k-points): 48 s on 4 vCPUs (AMD EPYC)."]}}